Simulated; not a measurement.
{"formula": "AgAlSiSe4", "space_group": "I-4", "property": "point defect", "of": {"defect": "Se on Si's site"}, "method": {"name": "r²SCAN+rVV10 supercell at one k-point, searched from several starting structures in PBEsol, corrected for its size, and set against HSE06's band edges", "program": "VASP 6.6.1, with our DFT code for the band edges and the permittivity, and pydefect 0.10.1 for the correction"}, "notes": ["Charges from +2 to −4 were calculated, in a supercell of 56 atoms whose images lie 11.5 Å apart. There, at one mean-value k-point, away from Γ, VASP relaxed 26 defect structures with PBEsol, and then, with r²SCAN+rVV10, the best at each charge that the defect held. A relaxation stops, often at its first step in the second functional, once it is predicted to gain under 4 meV more in the first or 8 meV in the second, and that gain is counted. One that runs out of steps may have up to 50 meV left. The size correction (after Kumagai and Oba) uses a static permittivity of 8.5 to 8.7 by axis.", "The remaining notes are on the crystal's structure and ground state.", "r²SCAN+rVV10 puts Cu's and Ag's filled d levels too high, so such a compound's gap is typically 0.6 to 1.1 eV too narrow, and can close."], "caution": "Some of these results are doubtful; see the notes after them.", "structure": {"cell": {"a": 5.766, "c": 10.184}, "sites": [["Ag", "2a", 0, 0, 0], ["Al", "2c", 0, 0.5, 0.25], ["Si", "2b", 0, 0, 0.5], ["Se", "8g", 0.2166, 0.2304, 0.6354]], "relaxed_in": "r²SCAN+rVV10", "starting_structure": "a guess, made by putting other elements into a structure that a learned potential had relaxed, and scaling its cell"}, "values": {"host_band_gap_eV": 2.94, "stable_charges": [0, -1, -2, -3], "further_charges_may_be_stable": true, "transition_levels": [{"charges": "0/-1", "above_valence_band_eV": 1.64, "below_conduction_band_eV": 1.3}, {"charges": "-1/-2", "above_valence_band_eV": 2.12, "below_conduction_band_eV": 0.81}, {"charges": "-2/-3", "above_valence_band_eV": 2.88, "below_conduction_band_eV": 0.05}], "formation_energy_with_fermi_level_at_valence_band_top_eV": {"+2": 1.81, "0": 1.58, "-1": 3.22, "-2": 5.35, "-3": 8.23, "-4": 11.31}, "formation_energy_with_fermi_level_in_mid_gap_eV": 1.58, "growth_for_these_energies": {"favours_the_defect": "most", "chemical_potentials_from_elements_at_0_K_eV": {"Se": 0.0, "Si": -1.53}, "in_equilibrium_with": ["elemental Se", "solid AgAlSe₂ from the Materials Project"]}, "opposite_growth": {"chemical_potentials_from_elements_at_0_K_eV": {"Se": -0.76, "Si": 0.0}, "in_equilibrium_with": ["elemental Ag", "elemental Si", "solid AlSiSe₃ (structure by analogy)"], "adds_to_formation_energy_eV": 2.28}, "unpaired_electrons": {"0": 0, "-1": 1, "-2": 0, "-3": 1}, "capture_of_a_carrier": {"charge_before": -1, "captures": "hole", "zero_phonon_line_eV": 1.64, "relaxation_energy_eV": 0.58, "mean_phonon_energy_meV": 15, "huang_rhys_factor": 37.2, "classical_barrier_to_nonradiative_capture_eV": 0.49, "emission_peak_if_radiative_eV": 1.06, "emission_width_at_300_K_eV": 0.41}}, "ground_state": {"method": "r²SCAN+rVV10", "program": "our DFT code", "energy_above_hull_meV_per_atom": 0, "magnetic_order": "none"}, "notes_on_the_results": {"notes": ["Aligned by the mean electrostatic potential, HSE06's valence-band top lies 0.40 eV below r²SCAN+rVV10's, and its conduction-band bottom 0.19 eV above r²SCAN+rVV10's, whose gap is 2.34 eV with the supercell's settings. Unless it is said below, a deep level stays put while those edges move, so its depth changes by that edge's shift.", "No positive state was found to be stable in the gap (though the crossing (+2/0) lies only 0.11 eV inside the valence band).", "At a charge of 0, it has 4 Se at 2.51 to 2.57 Å, where Si had 4 Se at 2.29 Å. At a charge of −1, with one unpaired electron and 81% of the atoms' spin on two Se, it has 4 Se at 2.50 to 2.94 Å, where Si had 4 Se at 2.29 Å, and lies 0.6 Å off the site. At a charge of −2, it has 3 Se at 2.49 to 2.63 Å, where Si had 4 Se at 2.29 Å (of which 1 Se is now 3.27 Å away), and lies 0.9 Å off the site. At a charge of −3, with one unpaired electron and 74% of the atoms' spin on three Se, it has 1 Al at 2.46 Å, 2 Se at 2.47 to 2.68 Å and 1 Ag at 2.90 Å, where Si had 4 Se at 2.29 Å (of which 2 Se are now 3.02 to 3.34 Å away), and lies 1.3 Å off the site, and one Se atom has moved 1.0 Å away from the defect's site.", "At a charge of −1 the defect can capture a hole from the valence-band top, which frees 1.64 eV. The atoms then move, by 6.2 amu^½ Å in mass-weighted distance, and give 0.58 eV to phonons, so the emission peaks at 1.06 eV. Of that relaxation, 0.06 eV is the correction for the cell's size, mostly for the ions' polarisation beyond it. The motion and its forces are only those within the cell. By the forces that set off that motion, the phonons' mean energy is 15 meV, and so the Huang–Rhys factor is 37. That makes the band 0.22 eV wide at half its height in the cold, and 0.41 eV at 300 K. The two states' parabolas cross 0.49 eV up, which is the classical barrier to capture without light. Any error in HSE06's gap passes into these energies. Stiff modes rule the phonons' mean energy, so the Huang–Rhys factor is a lower bound. In our tests in GaN, this method's emission peaks were 0.15 to 0.9 eV too low.", "That near the conduction-band bottom, and at so high a charge, (−2/−3) may not lie in the gap at all, given the error of the correction for the cell's size.", "These further numbers aren't settled. A state at a charge of +1 isn't counted, since a carrier is too loosely held for this method to be trusted on its energy. If it is counted, then by r²SCAN+rVV10's own states, at +2, +1, 0, −1, −2, −3 and −4, (+1/0) lies 0.15 eV above the valence-band top. A carrier in a wide orbital is counted from its band edge there, and moves with it from r²SCAN to HSE06. The energy of so spread a hole depends on the cell. At its one k-point, the perfect crystal's highest filled level lies 0.09 eV below the valence-band top.", "With the Fermi level less than 0.26 eV below the conduction-band bottom its energy is below zero, so it would form until it had pushed the Fermi level back.", "At a charge of +2 and −4, where it isn't stable, the last carriers may be the band's own, which only so small a cell holds near the defect. The size correction reaches 3.2 eV, so the energy at a charge of −3 and −4 is less sure. The level (−2/−3) lies inside r²SCAN's own conduction band, and would leave the gap if it moved with that edge to HSE06's. Only the nearest neighbours are listed, so longer bonds may be left out. HSE06 often makes so wide a gap too narrow, by a few tenths of an eV or, in the widest, by over 2 eV, so levels may lie further from one edge or both than is given, and one just inside the true gap may be missed. The edges' error also passes into the formation energies of charged states, and of those with a shallow or localised carrier."], "on_the_method": {"known_error": "This sort of defect wasn't checked systematically, but donors' levels deeper than 0.1 eV were 0.4 eV from measured ones on average, and anion vacancies' 0.6 eV; formation energies were 0.5 eV off for Schottky and Frenkel pairs, nearly all in halides, and a like calculation of neutral oxygen vacancies was 0.8 eV off."}}, "run_times": {"this_property": ["Our DFT code, r²SCAN single point, 2 runs (7 atoms): 13 s (245 k-points) and 14 s (4×4×4 k-mesh) on 4 vCPUs (AMD EPYC).", "Our DFT code, r²SCAN single point with band energies, 2 runs (7 atoms, 4×4×4 k-mesh): 12 s (bands at 19 k-points) and 20 s (bands at 63 k-points) on 4 vCPUs (AMD EPYC).", "Our DFT code, HSE06 single point with band energies (7 atoms, 4×4×4 k-mesh, bands at 4 k-points): 25 s on 16 vCPUs (AMD EPYC).", "Our DFT code, r²SCAN single point with band energies (7 atoms, 5×5×5 k-mesh, bands at 4 k-points): 6 s on 4 vCPUs (AMD EPYC).", "Our DFT code, r²SCAN DFPT Γ-point phonons, permittivity and Born charges with their ground state (7 atoms, 5×5×5 k-mesh, further k-points of its own for the field's response): 29 s on 16 vCPUs (Intel Xeon).", "pydefect, finite-size charge corrections, 28 runs: 2 to 3 s each on 4 vCPUs (Intel Xeon), summing to 57 s.", "Its runs, timed or not, include those on the perfect crystal, and any on an element, but not those behind its hull of competing phases."]}}